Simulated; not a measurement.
{"material": "amorphous SiO₂/largely crystalline HfO₂ with an oxide layer of P, at 10.9×10¹⁴ cations/cm²", "family": "thinner and thicker dipole layers between amorphous silica and largely crystalline hafnia", "design": {"dopant": "P", "codopant": null, "share": 50, "cations": 12}, "added_cations_1e14_per_cm2": {"P": 10.88}, "method": "Learned potentials made this structure. NEP89 quenched the two films, and PET-MAD relaxed them, and then, with every mass set to 25 u, melted the middle of the stack at 5000 K, held it at 3200 K for 4.5 ps, cooled it to 1400 K in 9 ps and then to 100 K, and relaxed it. r²SCAN at 500 eV (PAW, Γ point, dipole correction) then relaxed it for up to 12 steps, towards 0.12 eV/Å. Atoms tagged 0 stayed where the potentials put them, and those tagged 2 moved as one body. The undoped stacks' and crystalline oxides' values were calculated beforehand in the DFT code, with the same PAW files. A threshold shift is the vacuum step of a blank, which is the same stack with a layer of HfO₂, less this stack's. In trials with P alone, at eight cations a cell, no chain of bonds joined the silica to the hafnia in 3 of 16 cells. The shift of such a cell is that of two separate faces with the oxide between them, and not of a bonded gate stack. The blank's layer has as many cations as this one. What HSE06 adds to the blank is taken from a blank with eight. No cell was tested for whether bonds still join the silica to the hafnia.", "check_against_measurements": "At this dose the method failed its check. With La, Al and Y, mean shifts from the blank were 0.37 V off, where predicting no shift gives 0.29, though the three came out in the measured order. From the stack with no layer, which wasn't the check's zero, they were 0.20 V off. The measured values were interpolated or scaled from other doses, and the other elements and quantities are unchecked at this one. No measured shift was compared for P.", "limits": "There is no silicon channel, gate metal or fixed charge, and the layer was put at the interface by hand. The potentials have no explicit long-range electrostatics. PET-MAD's energies favour large dipoles more than r²SCAN's do, so it probably exaggerates differences between layers. The slab's free faces can set its gap. The melt's height is fixed by an assumed volume for each oxide, which the added thickness mostly repeats.", "note": "This is one small glass. Its step scatters from glass to glass by 0.6 to 1.2 V, depending on the layer, so only the mean of many is a prediction. A state's shares are as the DFT code divides it among the atoms, and another division would give other shares.", "zero_of_the_shifts": "The blank only adds HfO₂ to HfO₂, which should shift nothing, yet its vacuum step lies 0.41 ± 0.05 V from that of the stack with no layer, for an unknown cause. So the zero of these shifts is unsure by about that much, and those from the blank were mostly more negative than the measured ones.", "threshold_shift_of_all_cells_V": {"mean": -1.039, "standard_error": 0.156, "cells": 119, "mean_from_the_stack_with_no_layer": -0.634}, "r2SCAN": {"vacuum_step_hafnia_less_silica_eV": -1.37, "slab_gap_eV": 3.924, "highest_filled_state_shares": {"Si": 0.0, "O": 0.96, "Hf": 0.04, "P": 0.0}, "lowest_empty_state_shares": {"Si": 0.0, "O": 0.39, "Hf": 0.6, "P": 0.0}, "threshold_shift_V": -0.133, "largest_force_left_eV_per_angstrom": 2.228, "dopants": {"P": {"effective_coordination_number": 3.81, "oxygen_bond_angstrom": 1.535, "share_of_its_oxygens_on_Si": 0.05, "share_of_its_oxygens_on_Hf": 0.53}}, "Si_O_Si_bridges": 47, "oxygens_on_one_Si": 2, "O_O_bonds": 0}, "structure_from_the_learned_potentials": {"cell_angstrom": [10.5, 10.5, 32.0], "elements": "Si O O Si O O Si O O O O O O O O O O O Si Si O Si O O O O Si Si O O Si O O Si Si O Si O Si Si O O O O Si Si O O O O O O O Si Si O O O Si Si Si O O Si O O O Si O O O Si O O O O Hf O O O O Hf O O O O Hf O O O O O O Hf O Hf O O Hf O O O O Hf Hf Hf Hf Hf O Hf Hf Hf Hf O Hf Hf Hf O Hf O O O O Hf O Hf O O O O O O O O O O Hf O O Hf O Hf O O P P O O O O O O O O P O O O O O O O O O P P O O P O P P O P O O P P O P O O O O O O", "tags": "001001101000110110010000100110111011001001111000011011011100100101110101111211211112112222121222212212221121211121221122111221112212122211222112111111111111111111111111111111111111111111", "positions_angstrom": [[9.808, 4.388, 5.914], [6.827, 3.411, 7.708], [9.808, 6.617, 11.922], [0.954, 9.727, 6.361], [6.502, 7.398, 5.365], [4.75, 6.801, 9.945], [3.007, 4.508, 9.099], [2.878, 5.903, 8.27], [8.477, 7.538, 9.718], [0.759, 0.532, 5.376], [5.803, 4.938, 5.917], [9.678, 7.114, 7.369], [4.121, 4.913, 14.743], [4.366, 0.926, 11.395], [9.866, 4.404, 7.528], [2.993, 8.377, 8.98], [9.577, 1.236, 11.806], [4.779, 7.23, 7.202], [6.358, 0.833, 6.349], [8.696, 0.094, 11.041], [8.28, 4.0, 5.52], [10.03, 7.358, 5.806], [0.396, 3.266, 5.421], [7.738, 0.859, 7.248], [6.204, 4.262, 10.235], [0.888, 8.255, 5.68], [6.811, 3.658, 6.111], [9.641, 7.828, 10.831], [2.253, 9.879, 11.007], [4.859, 0.7, 7.065], [10.485, 3.99, 8.948], [2.561, 7.304, 11.349], [6.601, 2.347, 11.976], [3.263, 0.778, 7.5], [5.81, 3.303, 8.964], [3.285, 4.83, 10.706], [3.914, 7.117, 8.545], [10.159, 9.804, 7.383], [5.937, 1.21, 11.031], [6.037, 6.415, 6.56], [4.265, 3.652, 8.526], [8.265, 3.144, 18.82], [5.934, 1.784, 9.509], [1.598, 3.807, 8.873], [3.795, 6.301, 11.185], [0.844, 1.93, 6.226], [7.196, 6.24, 7.719], [6.655, 10.052, 5.368], [10.175, 5.834, 5.239], [1.729, 1.868, 11.238], [9.982, 5.195, 9.912], [2.39, 1.992, 6.789], [0.513, 8.137, 10.021], [2.872, 0.834, 10.693], [7.415, 8.677, 5.762], [9.199, 9.166, 11.611], [10.06, 2.686, 9.814], [3.121, 0.981, 9.098], [9.21, 0.554, 7.895], [8.287, 7.394, 8.137], [0.159, 2.354, 11.315], [6.299, 2.237, 5.504], [8.869, 8.301, 5.118], [2.057, 8.449, 10.317], [10.222, 1.77, 7.426], [8.156, 4.615, 11.916], [7.053, 0.045, 11.188], [6.745, 3.914, 11.73], [7.6, 8.695, 7.405], [8.997, 0.251, 9.453], [2.43, 9.941, 7.029], [9.67, 5.047, 11.509], [2.383, 2.621, 22.808], [7.695, 3.021, 21.985], [5.988, 4.939, 23.198], [6.287, 8.991, 26.871], [8.882, 8.888, 19.001], [4.754, 10.398, 20.635], [2.789, 8.994, 26.873], [10.219, 7.603, 20.04], [9.413, 5.158, 20.512], [10.418, 3.791, 18.708], [9.863, 0.053, 23.268], [4.533, 6.588, 24.868], [4.203, 4.306, 21.285], [2.907, 5.039, 23.268], [4.532, 2.59, 26.444], [9.785, 6.552, 26.829], [1.035, 9.313, 25.059], [2.785, 3.739, 26.882], [6.565, 5.933, 20.891], [6.283, 1.297, 26.815], [2.862, 10.388, 23.235], [2.786, 10.428, 25.339], [1.028, 1.342, 24.86], [6.287, 10.428, 25.342], [4.531, 1.338, 24.859], [9.961, 5.444, 17.533], [9.787, 10.432, 25.345], [9.787, 8.996, 26.877], [9.651, 4.847, 23.288], [4.536, 9.311, 25.053], [8.036, 1.341, 24.863], [4.537, 7.844, 26.449], [4.722, 6.258, 21.9], [8.299, 1.238, 22.579], [1.033, 2.59, 26.449], [3.694, 4.276, 19.272], [6.28, 3.739, 26.872], [0.967, 4.251, 22.734], [7.826, 4.924, 22.2], [1.133, 0.96, 22.735], [8.038, 7.844, 26.45], [7.206, 8.365, 20.161], [6.284, 5.179, 25.348], [2.784, 5.18, 25.355], [4.22, 3.356, 23.024], [10.386, 2.491, 22.35], [1.036, 7.846, 26.454], [9.783, 1.3, 26.82], [6.183, 10.216, 16.241], [6.176, 6.297, 14.576], [0.137, 1.96, 19.558], [9.785, 5.182, 25.356], [8.039, 6.59, 24.867], [6.088, 6.926, 19.024], [0.883, 6.053, 21.68], [3.569, 7.887, 21.875], [8.036, 4.064, 25.062], [8.04, 9.313, 25.057], [1.692, 4.253, 19.446], [2.786, 6.551, 26.826], [3.965, 10.454, 17.206], [2.781, 1.297, 26.81], [1.035, 4.066, 25.067], [6.289, 6.548, 26.82], [7.679, 8.704, 22.065], [8.366, 0.982, 15.88], [4.531, 4.061, 25.057], [8.034, 2.593, 26.449], [9.783, 3.741, 26.882], [4.484, 9.452, 22.475], [4.32, 6.215, 19.702], [1.031, 6.593, 24.872], [5.11, 5.518, 13.772], [2.383, 10.441, 17.127], [5.086, 1.857, 21.987], [8.215, 6.396, 15.962], [4.513, 8.424, 15.685], [5.764, 4.41, 12.962], [8.466, 10.341, 21.146], [3.966, 2.177, 19.713], [5.828, 3.878, 18.783], [6.955, 4.168, 15.753], [4.986, 1.409, 20.52], [1.896, 5.821, 15.647], [7.809, 10.294, 18.092], [2.072, 0.734, 18.493], [3.553, 4.59, 17.218], [4.482, 6.418, 12.696], [10.467, 10.062, 18.969], [1.448, 0.288, 20.85], [0.372, 2.193, 14.548], [6.646, 10.366, 23.07], [1.217, 2.376, 15.708], [9.089, 6.64, 17.268], [6.425, 1.692, 19.893], [9.675, 8.028, 17.221], [7.369, 0.584, 16.848], [5.44, 8.627, 18.088], [0.861, 0.638, 19.492], [6.813, 5.601, 15.952], [2.484, 3.316, 15.388], [10.067, 6.49, 21.046], [2.057, 1.047, 16.063], [0.633, 2.92, 17.033], [4.994, 9.272, 16.76], [2.875, 4.776, 15.864], [1.763, 9.15, 16.965], [6.821, 2.75, 18.712], [5.995, 6.146, 17.101], [5.937, 7.92, 22.62], [8.092, 6.805, 18.456], [0.104, 3.827, 12.059], [8.975, 7.029, 22.077], [6.538, 1.856, 17.456]]}, "structure_after_r2SCAN": {"cell_angstrom": [10.5, 10.5, 32.0], "elements": "Si O O Si O O Si O O O O O O O O O O O Si Si O Si O O O O Si Si O O Si O O Si Si O Si O Si Si O O O O Si Si O O O O O O O Si Si O O O Si Si Si O O Si O O O Si O O O Si O O O O Hf O O O O Hf O O O O Hf O O O O O O Hf O Hf O O Hf O O O O Hf Hf Hf Hf Hf O Hf Hf Hf Hf O Hf Hf Hf O Hf O O O O Hf O Hf O O O O O O O O O O Hf O O Hf O Hf O O P P O O O O O O O O P O O O O O O O O O P P O O P O P P O P O O P P O P O O O O O O", "tags": "001001101000110110010000100110111011001001111000011011011100100101110101111211211112112222121222212212221121211121221122111221112212122211222112111111111111111111111111111111111111111111", "positions_angstrom": [[9.808, 4.388, 5.914], [6.827, 3.411, 7.708], [9.802, 6.645, 11.913], [0.954, 9.727, 6.361], [6.502, 7.398, 5.365], [4.778, 6.817, 9.91], [3.011, 4.511, 9.1], [2.878, 5.903, 8.27], [8.474, 7.55, 9.717], [0.759, 0.532, 5.376], [5.803, 4.938, 5.917], [9.678, 7.114, 7.369], [4.472, 5.284, 14.767], [4.366, 0.954, 11.401], [9.866, 4.404, 7.528], [2.991, 8.379, 8.972], [9.573, 1.269, 11.803], [4.779, 7.23, 7.202], [6.358, 0.833, 6.349], [8.698, 0.119, 11.047], [8.28, 4.0, 5.52], [10.03, 7.358, 5.806], [0.396, 3.266, 5.421], [7.738, 0.859, 7.248], [6.258, 4.27, 10.162], [0.888, 8.255, 5.68], [6.811, 3.658, 6.111], [9.637, 7.858, 10.827], [2.264, 9.889, 10.998], [4.859, 0.7, 7.065], [10.492, 4.002, 8.95], [2.556, 7.307, 11.317], [6.622, 2.369, 11.946], [3.263, 0.778, 7.5], [5.806, 3.29, 8.944], [3.314, 4.855, 10.703], [3.914, 7.117, 8.545], [10.159, 9.804, 7.383], [5.937, 1.218, 11.028], [6.037, 6.415, 6.56], [4.265, 3.652, 8.526], [8.524, 3.072, 18.118], [5.922, 1.778, 9.501], [1.604, 3.81, 8.874], [3.811, 6.343, 11.138], [0.844, 1.93, 6.226], [7.196, 6.24, 7.719], [6.655, 10.052, 5.368], [10.175, 5.834, 5.239], [1.737, 1.893, 11.199], [10.002, 5.225, 9.897], [2.39, 1.992, 6.789], [0.506, 8.164, 10.01], [2.878, 0.845, 10.691], [7.415, 8.677, 5.762], [9.2, 9.19, 11.608], [10.055, 2.715, 9.831], [3.135, 0.977, 9.096], [9.21, 0.554, 7.895], [8.287, 7.394, 8.137], [0.17, 2.38, 11.338], [6.299, 2.237, 5.504], [8.869, 8.301, 5.118], [2.05, 8.467, 10.304], [10.222, 1.77, 7.426], [8.159, 4.64, 11.888], [7.055, 0.06, 11.186], [6.764, 3.925, 11.657], [7.6, 8.695, 7.405], [8.999, 0.263, 9.455], [2.43, 9.941, 7.029], [9.677, 5.08, 11.489], [2.853, 2.436, 22.045], [8.208, 2.824, 21.173], [6.508, 4.683, 22.491], [6.792, 8.773, 26.086], [9.217, 8.822, 18.408], [5.165, 10.135, 19.861], [3.294, 8.776, 26.087], [10.575, 7.51, 19.386], [9.938, 5.011, 19.839], [10.725, 3.664, 18.247], [10.353, -0.168, 22.481], [5.038, 6.37, 24.083], [4.838, 4.009, 20.603], [3.461, 4.852, 22.432], [5.037, 2.372, 25.659], [10.29, 6.334, 26.044], [1.54, 9.095, 24.274], [3.29, 3.521, 26.097], [7.033, 5.715, 20.212], [6.788, 1.08, 26.03], [3.339, 10.191, 22.451], [3.291, 10.21, 24.554], [1.532, 1.124, 24.074], [6.792, 10.211, 24.557], [5.036, 1.12, 24.074], [10.368, 5.335, 17.081], [10.292, 10.214, 24.56], [10.292, 8.778, 26.092], [10.226, 4.588, 22.468], [5.041, 9.093, 24.268], [8.541, 1.124, 24.078], [5.042, 7.626, 25.664], [5.153, 6.013, 21.327], [8.843, 1.053, 21.751], [1.538, 2.372, 25.664], [4.046, 4.041, 18.76], [6.785, 3.521, 26.087], [1.483, 4.045, 21.641], [8.322, 4.72, 21.524], [1.616, 0.764, 21.966], [8.543, 7.627, 25.665], [7.512, 8.246, 19.559], [6.788, 4.961, 24.563], [3.289, 4.962, 24.57], [4.711, 3.053, 22.317], [10.841, 2.24, 21.486], [1.541, 7.628, 25.669], [10.288, 1.082, 26.035], [6.483, 9.968, 15.555], [6.604, 6.314, 14.131], [0.292, 1.688, 18.74], [10.29, 4.964, 24.57], [8.544, 6.372, 24.082], [6.461, 6.776, 18.455], [1.355, 6.072, 21.002], [4.035, 7.665, 21.205], [8.541, 3.846, 24.277], [8.544, 9.095, 24.272], [1.955, 3.864, 19.441], [3.291, 6.333, 26.04], [4.306, 10.321, 16.564], [3.286, 1.079, 26.025], [1.54, 3.848, 24.282], [6.794, 6.331, 26.035], [8.111, 8.506, 21.43], [8.603, 0.707, 14.988], [5.036, 3.844, 24.272], [8.538, 2.375, 25.664], [10.288, 3.523, 26.096], [4.952, 9.231, 21.731], [4.708, 5.976, 19.128], [1.536, 6.375, 24.086], [5.31, 5.69, 13.562], [2.765, 10.603, 16.257], [5.548, 1.545, 21.269], [8.686, 6.229, 15.425], [4.731, 8.235, 15.087], [5.647, 4.454, 12.747], [8.981, 10.101, 20.33], [4.3, 1.926, 19.071], [6.021, 3.596, 17.961], [7.395, 4.057, 15.077], [5.37, 1.145, 19.792], [2.078, 6.153, 15.222], [8.207, 10.139, 17.321], [2.367, 0.73, 17.683], [3.347, 4.598, 16.878], [4.599, 6.603, 12.575], [10.951, 9.782, 18.195], [1.888, 0.232, 20.038], [0.722, 2.132, 14.084], [7.165, 10.176, 22.3], [1.635, 2.547, 15.126], [9.535, 6.551, 16.74], [6.779, 1.474, 19.107], [10.144, 7.901, 16.614], [7.703, 0.355, 16.061], [5.738, 8.454, 17.448], [1.201, 0.467, 18.703], [7.289, 5.47, 15.395], [2.604, 3.729, 14.654], [10.516, 6.406, 20.393], [2.822, 1.466, 15.41], [1.087, 2.98, 16.502], [5.277, 9.086, 16.131], [2.971, 5.053, 15.456], [1.938, 9.504, 15.728], [7.117, 2.559, 17.939], [6.466, 5.9, 16.593], [6.4, 7.694, 21.985], [8.482, 6.766, 17.873], [0.117, 3.873, 12.05], [9.389, 6.832, 21.417], [6.933, 1.666, 16.664]]}, "run_times": ["melt and quench of 2 cells with the learned potential PET-MAD, 64 runs (186 atoms): 3,452 to 8,199 s each on 4 vCPUs (AMD EPYC, Intel Xeon).", "r²SCAN relaxation, 126 runs (186 atoms): 158 to 898 s each on 16 vCPUs (AMD EPYC, Intel Xeon).", "HSE06 single point, 4 runs (186 atoms): 742 to 1,096 s each on 16 vCPUs (AMD EPYC)."]}